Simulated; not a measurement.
{"formula": "TaCu5Au4", "space_group": "P4/mmm", "property": "relaxed structure and formation energy", "method": {"name": "r²SCAN", "program": "our DFT code", "known_error": "On alloys and other crystals with few anions or none in our tests, it missed measured formation enthalpies by 0.05 eV per atom and volumes by 1.5% on average. Its competing phases and elements may have used any of our builds. Put on one zero, their energies agreed within 0.13 meV per atom in nine of ten, but about one magnetic run in fifty ended in another state."}, "notes": ["A learned potential took the relaxation's first steps, and DFT finished it. No distortion of lower symmetry was looked for, except any that an order of spins or orbitals brings, so the crystal may be unstable against one.", "The values with spin–orbit coupling rest on a further run, with no atom moved. All the others leave it out. In our tests on six compounds, our DFT code and VASP differed by 0.01 eV per atom on average in the coupling's effect on the formation energy.", "The hull is built from a list of measured and predicted phases of these elements, in the same method. Most of those were relaxed by a learned potential and then loosely by DFT, which in a few left the potential's cell as it was.", "In our tests the cohesive energies of 22 transition metals missed by 0.4 eV per atom on average, and a compound carries its elements' errors in proportion.", "The states at the Fermi level are averaged over about 0.1 eV.", "A label such as Cu1 counts that element's sites, in the structure's order.", "The formation energy is relative to bcc Ta, fcc Cu and fcc Au.", "Our list of phases has no other structure of this formula, so none was compared."], "caution": "Some of these results are doubtful; see the notes after them.", "values": {"formation_energy_eV_per_atom": -0.009, "energy_above_hull_meV_per_atom": 61, "cohesive_energy_eV_per_atom": 4.12, "band_gap_eV": 0.0, "states_at_fermi_level_per_eV_per_atom": 0.36, "unenhanced_sommerfeld_coefficient_mJ_per_K2_per_mol_of_atoms": 0.85, "density_g_per_cm3": 14.72, "volume_Å3_per_atom": 14.52, "magnetic_order": "none", "formation_energy_with_spin_orbit_eV_per_atom": -0.021, "band_gap_with_spin_orbit_eV": 0.0, "states_at_fermi_level_with_spin_orbit_per_eV_per_atom": 0.37, "dimensions_of_bonding": 3, "is_polar": false, "nearest_neighbours_Å": {"Cu–Au": 2.65, "Ta–Cu": 2.68}, "neighbours": {"Ta": "8 Cu at 2.68 Å, 2 Au at 2.89 Å and 4 Ta at 3.17 Å", "Cu1": "8 Au at 2.67 Å and 2 Cu at 2.88 Å", "Cu2": "4 Au at 2.65 Å, 4 Ta at 2.68 Å and 2 Cu at 2.88 and 2.96 Å", "Cu3": "8 Au (4 at 2.66 and 4 at 2.68 Å) and 2 Cu at 2.88 Å", "Au1": "8 Cu (4 at 2.65 and 4 at 2.68 Å), 1 Ta at 2.89 Å and 1 Au at 2.90 Å", "Au2": "8 Cu (4 at 2.66 and 4 at 2.67 Å) and 2 Au at 2.89 and 2.90 Å"}, "lowest_mixture_of_other_formulas": [{"formula": "CuAu", "space_group": "P4/mmm", "share_of_atoms": 0.5, "formation_energy_eV_per_atom": -0.055, "structure_is_from": "the Materials Project"}, {"formula": "Cu3Au", "space_group": "Pm-3m", "share_of_atoms": 0.333, "formation_energy_eV_per_atom": -0.041, "structure_is_from": "the Materials Project"}, {"formula": "Ta3Au2", "space_group": "I4/mmm", "share_of_atoms": 0.167, "formation_energy_eV_per_atom": -0.172, "structure_is_by_analogy": true}], "energy_above_that_mixture_meV_per_atom": 61}, "structure": {"cell": {"a": 3.166, "c": 14.482}, "sites": [["Ta", "1a", 0, 0, 0], ["Cu", "1d", 0.5, 0.5, 0.5], ["Cu", "2h", 0.5, 0.5, 0.1022], ["Cu", "2h", 0.5, 0.5, 0.3011], ["Au", "2g", 0, 0, 0.1997], ["Au", "2g", 0, 0, 0.4001]], "relaxed_in": "r²SCAN", "before_relaxation": {"source": "a calculated one from the Alexandria database", "space_group": "P4/mmm", "cell": {"a": 3.197, "c": 14.718}, "sites": [["Ta", "1a", 0, 0, 0], ["Cu", "1d", 0.5, 0.5, 0.5], ["Cu", "2h", 0.5, 0.5, 0.1012], ["Cu", "2h", 0.5, 0.5, 0.3003], ["Au", "2g", 0, 0, 0.1991], ["Au", "2g", 0, 0, 0.3998]]}}, "notes_on_the_results": {"notes": ["In a separate calculation of its elastic constants at 0 K, a strain lowered the structure's energy, so it came out mechanically unstable. These values are for it undistorted.", "No lower state came from starting with parallel or opposed spins."]}, "run_times": {"relaxation_and_ground_state": ["The learned potential PET-MAD, first guess at the structure, which DFT may not use (10 atoms): 19 s on 4 vCPUs (AMD EPYC).", "Our DFT code, r²SCAN single point, 6 runs (10 atoms): from 15 s (256 k-points, light settings) to 42 s (256 k-points, spin-polarised, light settings) on 4 vCPUs (Intel Xeon), summing to 2.9 min.", "Our DFT code, r²SCAN single point, 4 runs (20 atoms, 128 k-points, spin-polarised, light settings): 13 to 33 s each on 16 vCPUs, summing to 87 s.", "Our DFT code, r²SCAN relaxation (10 atoms, 288 k-points, 6 steps): 16 s on 16 vCPUs (Intel Xeon).", "Our DFT code, r²SCAN single point with band energies (10 atoms, 324 k-points, bands at 162 k-points): 15 s on 16 vCPUs (Intel Xeon).", "Our DFT code, r²SCAN single point with density of states (10 atoms, 162 k-points, 1,296-point k-mesh for the density of states): 44 s on 4 vCPUs (Intel Xeon).", "Our DFT code, r²SCAN+SOC single point with density of states (10 atoms, 162 k-points, 1,296-point k-mesh for the density of states): 23 s on 16 vCPUs (AMD EPYC).", "Together these used 53 vCPU-minutes."]}}